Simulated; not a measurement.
{"formula": "Na3TcO4", "space_group": "P2/c", "property": "band gap", "method": {"name": "HSE06, without phonons or spin–orbit coupling", "program": "dft", "known_error": "In our one test on a magnet of a 4d or 5d metal HSE06's gap was about 2 eV wider than the measured one, and in 44 magnetic insulators of 3d metals it missed by 0.7 eV on average."}, "notes": ["The least direct gap is taken within one spin.", "HSE06's band edges were sought on its k-mesh, at points where the ground state's bands lie at or near their edges, and where its own levels pointed to a narrower gap. So a place that symmetry doesn't fix is usually taken from those bands, and is only rough.", "Coordinates of k are in the reciprocal axes of the conventional cell.", "The remaining notes are on the crystal's structure and ground state.", "r²SCAN can choose the wrong magnetic order, or give one to a crystal that really has none."], "caution": "Some of these results are doubtful; see the notes after them.", "structure": {"cell": {"a": 5.689, "b": 6.402, "c": 5.425, "beta": 110.07}, "sites": [["Na", "2e", 0, 0.1167, 0.25], ["Na", "2e", 0, 0.6222, 0.25], ["Na", "2f", 0.5, 0.3813, 0.25], ["Tc", "2f", 0.5, 0.8709, 0.25], ["O", "4g", 0.278, 0.3281, 0.5412], ["O", "4g", 0.3039, 0.1038, 1.0037]], "relaxed_in": "r²SCAN", "starting_structure": "a guess, made by putting other elements into another crystal's structure, and relaxing or resizing it with learned potentials"}, "values": {"band_gap_eV": 1.42, "gap_type": "indirect", "valence_top_at": "zone-boundary point k = (0, 0.5, 0)", "conduction_bottom_at": "near k = (0.35, 0, −0.36)", "least_direct_gap_eV": 1.56, "least_direct_gap_at": "Γ"}, "ground_state": {"method": "r²SCAN", "program": "dft", "energy_above_hull_meV_per_atom": 0, "band_gap_eV": 0.08, "magnetic_order": "ferromagnetic", "kind_of_order_is_decided_in_this_method": false}, "notes_on_the_results": {"notes": ["Both edges belong to the majority spin.", "HSE06 can hold up moments and open a false gap in a compound of a 4d or 5d metal that is really a metal, as many ruthenates and molybdates are.", "The remaining notes are on the crystal's structure and ground state.", "Learned potentials relaxed some other structures of this formula and put them higher, and DFT didn't calculate them, so one may still be lower.", "The magnetic order is undecided, since the lowest states are too close to rank with confidence.", "The gap depends on the order: in r²SCAN and on the same k-points, another state, with opposed spins and no net moment, has a gap of 0.43 eV."]}, "run_times": {"this_property": ["HSE06 single point with band energies (16 atoms, 40 k-points, bands at 7 k-points, spin-polarised): 42 s on 16 vCPUs (AMD EPYC)."]}}